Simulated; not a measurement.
{"material": "amorphous SiO₂/largely crystalline HfO₂ with an oxide layer of 50% Al and 50% Ta, at 10.9×10¹⁴ cations/cm²", "family": "thinner and thicker dipole layers between amorphous silica and largely crystalline hafnia", "design": {"dopant": "Ta", "codopant": "Al", "share": 50, "cations": 12}, "added_cations_1e14_per_cm2": {"Al": 5.44, "Ta": 5.44}, "method": "Learned potentials made this structure. NEP89 quenched the two films, and PET-MAD relaxed them, and then, with every mass set to 25 u, melted the middle of the stack at 5000 K, held it at 3200 K for 4.5 ps, cooled it to 1400 K in 9 ps and then to 100 K, and relaxed it. r²SCAN at 500 eV (PAW, Γ point, dipole correction) then relaxed it for up to 12 steps, towards 0.12 eV/Å. Atoms tagged 0 stayed where the potentials put them, and those tagged 2 moved as one body. The undoped stacks' and crystalline oxides' values were calculated beforehand in the DFT code, with the same PAW files. A threshold shift is the vacuum step of a blank, which is the same stack with a layer of HfO₂, less this stack's. The blank's layer has as many cations as this one. What HSE06 adds to the blank is taken from a blank with eight. No cell was tested for whether bonds still join the silica to the hafnia.", "check_against_measurements": "At this dose the method failed its check. With La, Al and Y, mean shifts from the blank were 0.37 V off, where predicting no shift gives 0.29, though the three came out in the measured order. From the stack with no layer, which wasn't the check's zero, they were 0.20 V off. The measured values were interpolated or scaled from other doses, and the other elements and quantities are unchecked at this one. Measured with Al alone, in other stacks: +40 mV for each 10¹⁴/cm² (Suarez-Segovia et al., IEEE Electron Device Letters), and +0.12 V for 0.56 nm of its oxide (Zheng et al., IEEE Transactions on Electron Devices, 2022). Measured with Ta alone, in other stacks: about +0.1 V from a cap of unknown dose (Sato et al., VLSI Symposium 2008).", "limits": "There is no silicon channel, gate metal or fixed charge, and the layer was put at the interface by hand. The potentials have no explicit long-range electrostatics. PET-MAD's energies favour large dipoles more than r²SCAN's do, so it probably exaggerates differences between layers. The slab's free faces can set its gap. The melt's height is fixed by an assumed volume for each oxide, which the added thickness mostly repeats.", "note": "This is one small glass. Its step scatters from glass to glass by 0.6 to 1.2 V, depending on the layer, so only the mean of many is a prediction. A state's shares are as the DFT code divides it among the atoms, and another division would give other shares.", "zero_of_the_shifts": "The blank only adds HfO₂ to HfO₂, which should shift nothing, yet its vacuum step lies 0.41 ± 0.05 V from that of the stack with no layer, for an unknown cause. So the zero of these shifts is unsure by about that much, and those from the blank were mostly more negative than the measured ones.", "threshold_shift_of_all_cells_V": {"mean": 0.024, "standard_error": 0.073, "cells": 128, "mean_from_the_stack_with_no_layer": 0.434}, "r2SCAN": {"vacuum_step_hafnia_less_silica_eV": -1.089, "slab_gap_eV": 3.659, "highest_filled_state_shares": {"Si": 0.0, "O": 0.96, "Hf": 0.03, "Ta": 0.01, "Al": 0.0}, "lowest_empty_state_shares": {"Si": 0.01, "O": 0.36, "Hf": 0.11, "Ta": 0.5, "Al": 0.01}, "threshold_shift_V": -0.754, "largest_force_left_eV_per_angstrom": 0.103, "dopants": {"Al": {"effective_coordination_number": 4.09, "oxygen_bond_angstrom": 1.787, "share_of_its_oxygens_on_Si": 0.11, "share_of_its_oxygens_on_Hf": 0.68}, "Ta": {"effective_coordination_number": 4.81, "oxygen_bond_angstrom": 1.931, "share_of_its_oxygens_on_Si": 0.12, "share_of_its_oxygens_on_Hf": 0.64}}, "Si_O_Si_bridges": 44, "oxygens_on_one_Si": 8, "O_O_bonds": 0}, "structure_from_the_learned_potentials": {"cell_angstrom": [10.5, 10.5, 30.0], "elements": "Si O O O O Si O Si O O O O O O O O Si O O O O Si Si O Si Si Si Si O O O O O O O O O Si O O O Si Si O O O Si O Si Si Si Si O O Si O O O O O O O Si Si O O Si Si O Si O O Hf O O O Hf O O Hf O Hf Hf Hf O O O Hf Hf Hf O O O O O O O O O O O Hf O Hf Hf O O O Hf Hf O Hf O Hf O O O O O Hf Hf O O O O O Hf O O O O Hf Hf O Hf O O O O O O O Hf Hf Ta O O O O O Al O O O Al O Ta O Ta O O Al O O O O O O Al O O Al O Al Ta O O Ta O Ta", "tags": "111110011001101000000000011101110111111111001001100110110110101100000001212111111121211212121212122122221121111111212222212221112212211122221222111111111111111111111111111111111111", "positions_angstrom": [[4.143, 8.299, 11.163], [7.682, 3.114, 12.633], [7.384, 0.552, 13.06], [5.346, 7.191, 10.97], [4.151, 9.798, 10.44], [8.188, 0.898, 6.664], [1.486, 5.811, 5.016], [2.011, 1.268, 11.215], [2.824, 7.502, 10.731], [5.612, 6.841, 7.012], [10.018, 4.666, 8.275], [9.194, 3.681, 10.544], [1.554, 5.715, 12.307], [2.063, 1.444, 7.636], [8.756, 9.018, 10.317], [3.98, 1.221, 5.687], [5.26, 0.381, 6.258], [0.76, 6.857, 7.331], [5.217, 0.581, 7.858], [10.128, 4.132, 5.768], [8.543, 2.496, 6.991], [6.962, 6.324, 7.811], [1.515, 7.2, 5.925], [6.756, 0.891, 5.852], [4.861, 9.972, 8.966], [1.489, 6.675, 10.971], [9.713, 2.14, 10.459], [7.206, 1.694, 11.965], [9.312, 0.175, 5.69], [3.139, 2.404, 10.859], [9.558, 4.875, 12.762], [4.875, 4.494, 10.945], [3.102, 7.544, 6.138], [7.486, 0.953, 15.629], [7.315, 5.455, 11.482], [2.583, 0.494, 12.514], [6.321, 9.499, 9.522], [3.448, 10.008, 13.484], [1.714, 0.263, 9.937], [10.243, 1.637, 9.01], [6.383, 5.563, 9.106], [5.932, 5.699, 10.651], [1.259, 4.335, 5.729], [4.125, 8.691, 8.273], [1.378, 5.716, 9.675], [7.865, 5.227, 6.945], [2.407, 1.551, 6.005], [8.823, 7.728, 12.839], [0.497, 5.134, 13.389], [0.943, 5.465, 8.152], [9.067, 4.085, 7.024], [7.794, 9.16, 9.008], [5.688, 1.973, 11.432], [0.387, 9.993, 7.555], [9.565, 8.65, 11.684], [9.931, 9.968, 12.574], [1.448, 0.438, 5.309], [8.33, 1.345, 10.814], [4.068, 3.349, 13.144], [7.754, 7.709, 8.244], [4.819, 0.127, 14.167], [8.077, 10.421, 8.01], [8.403, 4.317, 11.819], [4.453, 3.054, 11.599], [0.643, 8.482, 5.372], [5.111, 9.277, 5.933], [0.287, 9.986, 5.932], [4.492, 8.036, 6.816], [2.027, 2.975, 5.272], [0.948, 0.635, 8.556], [1.867, 4.512, 7.232], [0.525, 1.963, 11.458], [8.302, 9.774, 23.446], [8.502, 6.288, 21.307], [4.422, 9.767, 24.932], [6.141, 4.475, 19.213], [2.389, 10.059, 19.467], [3.591, 6.04, 18.374], [8.93, 2.254, 18.697], [2.181, 6.792, 19.592], [7.29, 8.958, 14.751], [4.786, 8.181, 20.989], [0.468, 1.013, 24.543], [8.989, 0.128, 14.213], [7.187, 1.025, 23.163], [0.568, 6.188, 20.829], [7.299, 6.218, 14.77], [5.719, 1.02, 24.556], [7.751, 9.56, 18.893], [3.06, 6.258, 23.452], [2.221, 1.364, 18.219], [1.613, 9.76, 24.97], [5.837, 2.917, 21.278], [4.422, 6.262, 24.934], [3.288, 6.269, 21.205], [1.614, 6.258, 24.971], [9.228, 6.757, 16.493], [6.867, 6.274, 24.984], [1.617, 2.759, 24.97], [0.888, 6.245, 18.132], [4.472, 4.518, 22.968], [0.47, 8.011, 24.547], [4.468, 1.015, 22.971], [0.469, 4.511, 24.546], [9.381, 1.195, 20.397], [1.142, 3.807, 14.122], [4.425, 2.77, 24.925], [0.735, 3.721, 19.77], [7.16, 6.295, 19.498], [9.887, 7.9, 20.844], [1.585, 9.542, 17.326], [5.514, 0.984, 21.03], [3.608, 3.418, 18.844], [9.74, 4.639, 20.81], [9.715, 1.025, 22.959], [3.109, 3.003, 21.332], [9.719, 8.019, 22.963], [4.472, 8.01, 22.974], [9.672, 9.774, 24.917], [5.718, 4.52, 24.558], [8.305, 6.274, 23.452], [3.702, 8.455, 19.107], [7.19, 8.022, 23.166], [6.868, 2.772, 24.978], [6.864, 9.772, 24.976], [9.01, 9.748, 21.036], [4.74, 4.444, 20.759], [3.186, 9.574, 21.336], [1.941, 1.01, 23.155], [9.673, 6.269, 24.925], [8.819, 2.84, 21.333], [8.303, 2.775, 23.448], [3.058, 9.761, 23.453], [0.992, 0.981, 20.351], [3.447, 3.885, 14.909], [9.427, 10.232, 18.11], [9.716, 4.522, 22.962], [1.945, 8.009, 23.162], [7.19, 4.527, 23.168], [1.941, 4.51, 23.157], [1.085, 8.539, 19.922], [9.675, 2.77, 24.919], [5.721, 8.018, 24.561], [3.058, 2.762, 23.448], [8.666, 7.43, 14.725], [4.739, 5.36, 15.646], [7.367, 4.107, 16.664], [2.46, 9.584, 14.671], [4.082, 0.86, 19.63], [6.284, 6.628, 17.519], [2.987, 9.436, 16.285], [6.376, 9.421, 17.299], [0.054, 6.286, 14.503], [9.701, 9.133, 15.415], [3.61, 6.266, 16.664], [7.298, 0.704, 19.964], [6.145, 10.268, 15.519], [5.944, 2.054, 18.097], [2.125, 2.549, 19.789], [2.396, 2.583, 16.047], [4.029, 7.998, 16.504], [5.217, 8.075, 17.898], [4.005, 8.688, 12.719], [8.587, 4.82, 19.157], [2.221, 5.569, 15.837], [5.785, 6.243, 20.98], [0.294, 7.735, 11.155], [10.402, 1.106, 15.489], [6.444, 5.513, 16.132], [4.238, 0.169, 16.716], [8.684, 7.767, 19.23], [0.716, 2.691, 15.566], [6.186, 8.207, 19.43], [0.005, 10.12, 16.722], [0.306, 5.699, 16.496], [5.946, 9.633, 21.568], [10.373, 3.913, 16.523], [4.096, 1.982, 17.488], [4.781, 2.819, 15.965], [7.411, 3.283, 18.298]]}, "structure_after_r2SCAN": {"cell_angstrom": [10.5, 10.5, 30.0], "elements": "Si O O O O Si O Si O O O O O O O O Si O O O O Si Si O Si Si Si Si O O O O O O O O O Si O O O Si Si O O O Si O Si Si Si Si O O Si O O O O O O O Si Si O O Si Si O Si O O Hf O O O Hf O O Hf O Hf Hf Hf O O O Hf Hf Hf O O O O O O O O O O O Hf O Hf Hf O O O Hf Hf O Hf O Hf O O O O O Hf Hf O O O O O Hf O O O O Hf Hf O Hf O O O O O O O Hf Hf Ta O O O O O Al O O O Al O Ta O Ta O O Al O O O O O O Al O O Al O Al Ta O O Ta O Ta", "tags": "111110011001101000000000011101110111111111001001100110110110101100000001212111111121211212121212122122221121111111212222212221112212211122221222111111111111111111111111111111111111", "positions_angstrom": [[4.094, 8.337, 11.147], [7.704, 3.105, 12.6], [7.246, 0.568, 12.954], [5.303, 7.236, 10.969], [4.139, 9.839, 10.43], [8.188, 0.898, 6.664], [1.486, 5.811, 5.016], [1.932, 1.333, 11.182], [2.798, 7.534, 10.662], [5.612, 6.841, 7.012], [10.018, 4.666, 8.275], [9.1, 3.704, 10.464], [1.522, 5.791, 12.308], [2.063, 1.444, 7.636], [8.761, 9.048, 10.28], [3.98, 1.221, 5.687], [5.26, 0.381, 6.258], [0.76, 6.857, 7.331], [5.217, 0.581, 7.858], [10.128, 4.132, 5.768], [8.543, 2.496, 6.991], [6.962, 6.324, 7.811], [1.515, 7.2, 5.925], [6.756, 0.891, 5.852], [4.861, 9.972, 8.966], [1.462, 6.727, 10.956], [9.641, 2.165, 10.395], [7.132, 1.738, 11.885], [9.312, 0.175, 5.69], [3.054, 2.458, 10.79], [9.498, 4.981, 12.636], [4.747, 4.572, 10.861], [3.102, 7.544, 6.138], [7.331, 1.109, 15.523], [7.2, 5.438, 11.49], [2.495, 0.57, 12.478], [6.314, 9.488, 9.517], [3.319, 10.052, 13.436], [1.676, 0.271, 9.946], [10.227, 1.642, 8.972], [6.366, 5.586, 9.105], [5.855, 5.738, 10.628], [1.259, 4.335, 5.729], [4.125, 8.691, 8.273], [1.335, 5.738, 9.683], [7.865, 5.227, 6.945], [2.407, 1.551, 6.005], [8.738, 7.798, 12.78], [0.407, 5.217, 13.333], [0.943, 5.465, 8.152], [9.067, 4.085, 7.024], [7.786, 9.162, 8.995], [5.629, 2.097, 11.358], [0.387, 9.993, 7.555], [9.535, 8.707, 11.664], [9.845, 10.045, 12.538], [1.448, 0.438, 5.309], [8.246, 1.376, 10.725], [3.957, 3.433, 13.06], [7.754, 7.709, 8.244], [4.684, 0.196, 14.084], [8.077, 10.421, 8.01], [8.341, 4.338, 11.758], [4.357, 3.133, 11.525], [0.643, 8.482, 5.372], [5.111, 9.277, 5.933], [0.287, 9.986, 5.932], [4.492, 8.036, 6.816], [2.027, 2.975, 5.272], [0.948, 0.635, 8.556], [1.867, 4.512, 7.232], [0.442, 2.016, 11.412], [8.047, 9.945, 23.328], [8.261, 6.444, 21.192], [4.166, 9.938, 24.814], [5.923, 4.624, 19.109], [2.168, 10.215, 19.37], [3.412, 6.156, 18.357], [8.713, 2.404, 18.593], [1.956, 6.959, 19.505], [7.202, 9.106, 14.689], [4.565, 8.358, 20.884], [0.213, 1.184, 24.425], [8.838, 0.192, 14.146], [6.932, 1.196, 23.045], [0.33, 6.346, 20.7], [7.093, 6.382, 14.674], [5.464, 1.191, 24.439], [7.562, 9.71, 18.831], [2.804, 6.43, 23.334], [2.0, 1.475, 18.103], [1.358, 9.932, 24.853], [5.578, 3.107, 21.173], [4.167, 6.433, 24.816], [3.042, 6.431, 21.115], [1.359, 6.429, 24.853], [9.044, 6.777, 16.392], [6.612, 6.445, 24.867], [1.362, 2.93, 24.852], [0.713, 6.373, 18.024], [4.217, 4.689, 22.851], [0.215, 8.182, 24.43], [4.213, 1.186, 22.853], [0.214, 4.682, 24.428], [9.162, 1.368, 20.302], [1.0, 3.868, 14.064], [4.17, 2.941, 24.808], [0.494, 3.866, 19.665], [6.938, 6.444, 19.409], [9.663, 8.056, 20.737], [1.403, 9.64, 17.248], [5.307, 1.172, 20.932], [3.365, 3.544, 18.679], [9.502, 4.795, 20.695], [9.46, 1.196, 22.841], [2.847, 3.188, 21.205], [9.464, 8.19, 22.846], [4.217, 8.181, 22.856], [9.417, 9.945, 24.799], [5.463, 4.692, 24.441], [8.05, 6.445, 23.334], [3.493, 8.615, 18.995], [6.935, 8.193, 23.048], [6.613, 2.943, 24.861], [6.609, 9.943, 24.858], [8.774, 9.904, 20.886], [4.487, 4.63, 20.628], [2.949, 9.725, 21.227], [1.686, 1.182, 23.037], [9.418, 6.44, 24.807], [8.566, 3.011, 21.216], [8.048, 2.946, 23.33], [2.803, 9.932, 23.336], [0.766, 1.142, 20.238], [3.321, 3.969, 14.819], [9.218, 10.367, 17.998], [9.461, 4.693, 22.845], [1.69, 8.18, 23.044], [6.934, 4.698, 23.05], [1.686, 4.681, 23.039], [0.856, 8.704, 19.828], [9.42, 2.941, 24.801], [5.466, 8.189, 24.443], [2.802, 2.933, 23.33], [8.528, 7.517, 14.666], [4.568, 5.453, 15.588], [7.178, 4.243, 16.551], [2.31, 9.639, 14.601], [3.849, 1.031, 19.553], [6.088, 6.775, 17.422], [2.812, 9.517, 16.222], [6.211, 9.545, 17.199], [-0.067, 6.354, 14.448], [9.578, 9.199, 15.357], [3.439, 6.329, 16.634], [7.081, 0.886, 19.868], [6.008, 10.405, 15.446], [5.719, 2.197, 17.999], [1.896, 2.703, 19.656], [2.263, 2.648, 15.954], [3.83, 8.069, 16.439], [5.028, 8.225, 17.803], [3.875, 8.716, 12.697], [8.368, 4.977, 19.039], [2.063, 5.609, 15.801], [5.54, 6.409, 20.873], [0.288, 7.805, 11.17], [10.253, 1.178, 15.416], [6.269, 5.66, 16.044], [4.056, 0.25, 16.644], [8.475, 7.906, 19.118], [0.579, 2.754, 15.501], [5.98, 8.368, 19.337], [-0.167, 10.223, 16.65], [0.148, 5.734, 16.419], [5.712, 9.81, 21.467], [10.237, 3.945, 16.486], [3.88, 2.084, 17.367], [4.636, 2.88, 15.834], [7.197, 3.43, 18.191]]}, "run_times": ["melt and quench of 2 cells with the learned potential PET-MAD, 64 runs (180 atoms): 3,320 to 6,117 s each on 4 vCPUs (AMD EPYC, Intel Xeon).", "r²SCAN relaxation, 128 runs (180 atoms): 128 to 906 s each on 16 vCPUs (AMD EPYC, Intel Xeon).", "HSE06 single point, 4 runs (180 atoms): 454 to 671 s each on 16 vCPUs (AMD EPYC)."]}